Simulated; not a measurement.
{"formula": "LaMo(PO4)2", "space_group": "P-3m1", "property": "band gap and magnetic moments under pressure", "method": {"name": "r²SCAN+U (U = 2.7 eV on Mo), from cells of slightly less and more volume with the shape and atoms relaxed, at 0 K", "program": "dft", "known_error": "In our tests of r²SCAN on nine mostly stiff crystals without moments, the gap's dE/d ln V was on average 1.0 eV from the measured one and its dE/dP 7 meV per GPa, though a soft crystal's error per GPa can be many times that, and those tests say nothing of a magnet's slopes."}, "notes": ["The remaining notes are on the crystal's structure and ground state.", "A non-collinear magnetic order, of which none was calculated, may be lower.", "The gap in r²SCAN+U may be too narrow, but a U on Mo or W can also open a gap in a crystal that is really a metal.", "r²SCAN+U can choose the wrong magnetic order, or give one to a crystal that really has none."], "caution": "Some of these results are doubtful; see the notes after them.", "structure": {"cell": {"a": 5.149, "c": 7.054}, "sites": [["La", "1a", 0, 0, 0], ["Mo", "1b", 0, 0, 0.5], ["P", "2d", "1/3", "2/3", 0.2252], ["O", "2d", "1/3", "2/3", 0.0093], ["O", "6i", 0.1702, 0.8298, 0.2941]], "relaxed_in": "r²SCAN+U (U = 2.7 eV on Mo)", "starting_structure": "a calculated one from the Alexandria database"}, "values": {"gap_slope_with_pressure_meV_per_GPa": null, "gap_slope_with_log_volume_eV": null, "least_direct_gap_slope_with_log_volume_eV": null, "log_moment_slope_with_log_volume": 0.08, "hydrostatic_bulk_modulus_GPa": 123}, "ground_state": {"method": "r²SCAN+U", "program": "dft", "energy_above_hull_meV_per_atom": 49, "band_gap_eV": 3.7, "magnetic_order": "antiferromagnetic"}, "notes_on_the_results": {"notes": ["With 2% less and more volume (steps of 0.02 in ln V), and the shape and atoms relaxed, in the same magnetic order, the pressure changes by +2.58 and −2.35 GPa, which is a bulk modulus of 123 GPa. Each 1% of volume changes a by 0.30% and c by 0.41%.", "The r²SCAN+U gap changes by +51 meV when squeezed and by −70 meV when stretched. Those make no single slope. The squeezed side alone gives a dE/d ln V of −2.54 eV and the stretched side −3.49, and neither counts as a result.", "The least direct gap changes by +80 meV when squeezed and by −96 meV when stretched. Those make no single slope. The squeezed side alone gives a dE/d ln V of −3.99 eV and the stretched side −4.78, and neither counts as a result.", "The integral of the spin density's size, which is 0.26 μB per atom, changes by −0.17% when squeezed and by +0.16% when stretched, so d ln m/d ln V is 0.08.", "Its elastic constants didn't settle whether the structure is mechanically stable, and these results are for it with its symmetry kept."]}, "run_times": {"this_property": ["r²SCAN+U relaxation in a fixed cell, 7 runs (24 atoms, 135 k-points, spin-polarised): from 22 s (3 steps) to 49 s (5 steps) on 16 vCPUs (AMD EPYC), summing to 4.1 min.", "r²SCAN+U single point with band energies, 3 runs (24 atoms, 135 k-points, spin-polarised): from 25 s (bands at 49 k-points) to 27 s (bands at 53 k-points) on 16 vCPUs (AMD EPYC), summing to 78 s.", "Together these used 87 vCPU-minutes."]}}